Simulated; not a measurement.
{"film": "amorphous In–Ga oxide (In:Ga = 1:5)", "defect": "an oxygen vacancy", "method": "Plane-wave PAW DFT in VASP 6.6.1, with the potentials In_d, Ga_d_GW, Zn, O and H, at 450 eV, in a periodic amorphous cell of about 72 metal atoms, made self-consistent at the one k-point (¼, ¼, ¼). Each run begins with a rough one in PBEsol, which in a charged cell gives a BRMIX warning, as it starts from neutral atoms. Every run is a single point at a structure that r²SCAN relaxed in our DFT code, in a cell that a learned potential had quenched. A defect's structure is a minimum from a search about one site. It needn't be the lowest there, nor its charge the stable one. The cell has one defect for about 100 O, and a uniform background cancels any charge. Its O are matched to the perfect film's by the least movement, which also names any vacant site, and a distance from the defect is from the nearest of that site and its H. r²SCAN and LAK are meta-GGAs, and HSE06 is a screened hybrid. A shift is a core electron's binding energy, as XPS sees it, less its element's mean in the perfect cell. An initial-state shift has no hole, and is that of the depth of r²SCAN's 1s level, for the metals too. A shift with the hole comes from the cost in total energy of taking an electron from one atom's O 1s, In 3d, Ga 2p or Zn 2p shell and out of the cell, while the valence electrons relax, without spin, and the atoms and the other core electrons are held. That cost less the 1s level's depth is set against its mean over eight O, or two atoms of that metal, drawn at random from the perfect cell, and the difference is added to the initial-state shift. A defect's cell is aligned with the perfect one on the levels of the half of the atoms that lie furthest from the defect. The atoms described are any hydroxyl's O, the nearest metal to any H on metal and, where electrons are trapped, the nearby metal or pair of metals whose spheres gain most s electrons in r²SCAN. Beside an H, those must also match the metals that hold the electrons in our DFT code. If that leaves no O or no metal, the most changed one is added, which is that within 4 Å whose 1s level the defect moves most, up or down. In, Ga and Zn count as bonded to O within 2.65, 2.35 and 2.5 Å, and to H within 2.45, 2.2 and 2.25, and H to O within 1.3.", "film's_making": "The film is modelled by 8 cubic, periodic and stoichiometric cells of 180 atoms, with no surface and no hydrogen of their own. A learned potential cooled each from a melt, at 10 K/ps from 1,900 to 700 K, at no pressure. r²SCAN relaxed the cells to zero pressure, though a cube keeps a shear stress of about 1 GPa, and aged them: it put a vacancy (neutral, and +2) or a proton at each O, or a hydride beside each metal atom, relaxed, undid that and relaxed again, and kept any form that was over 0.04 eV lower with no O–O or metal–metal bond. A wider search can still find lower ones. A sputtered or ALD film isn't made so, and its structure may differ.", "known_errors": "An initial-state shift can have the wrong sign beside a defect: in our first 450 or so defects, r²SCAN's hole added 0.4 to 1.0 eV at a hydroxyl, and took 0.3 to 1.0 eV from a metal with trapped electrons, 0.2 ± 0.1 from a hydride's metal and 0.1 ± 0.2 from an O beside a vacancy. Beside a charged defect that was alone, with no free carriers, the shifts would be roughly 0.2 eV higher for each positive charge and lower for each negative one, which can be 100% of them, and that isn't added. The few drawn atoms leave the zero of the shifts with a hole unsure by about 0.04 eV, or 8% of a shift of 0.5 eV. In five defects' cells, a cutoff of 600 eV or four k-points moved r²SCAN's shifts by at most 0.01 eV, or 2% of their mean size. Between gases, such shifts were within about 5% of those of PySCF with all electrons, though each metal had only two or three gases. No larger cell was tried, and no second code has repeated a film.", "lab_check": "Against hydroxyls' measured O 1s shifts in eight crystalline hydroxides and oxyhydroxides, r²SCAN's were 14% (0.16 eV) off on average, mostly too small, which passes our bar of 25%. LAK's and HSE06's were 12% off. In amorphous InGaZnO₄, ZnGa₂O₄ and ZnAl₂O₄, seven separations of O 1s from a metal's line, less the same in that metal's own oxide, were 92% (0.23 eV) off in r²SCAN, which misses that bar, though the sources themselves scatter by 0.1 to 0.3 eV. The shifts of metal–metal bonds in GaSe and InSe had the right sign and were 33% too small, but are too few for a test. No shift at a vacancy or a hydride was checked.", "series": "XPS shifts: oxygen vacancies in amorphous In–Ga oxide (In:Ga = 1:5)", "cell": {"name": "cell 7, site 123", "atoms_with_no_defect": "In12 Ga60 O108", "side_Å": 12.94, "film's_density_g/cm³": 5.5}, "charge": "0", "metals_about_the_vacant_site_in_the_perfect_film": "In2Ga2", "atoms_within_4_Å_of_the_defect_or_described_below,_by_their_numbers_in_this_cell,_xyz_in_Å": "the vacant site: 0.00 0.00 0.00; Ga 15: -0.62 0.56 0.62; O 110: 1.15 1.37 0.73; Ga 44: 1.81 0.74 -0.92; In 0: -1.52 -1.18 -1.12; O 138: -0.59 -0.61 2.22; O 169: 2.39 -0.89 -0.15; O 151: 0.57 0.98 -2.32; In 1: 1.66 -1.16 1.89; O 88: -1.99 1.78 0.90; O 103: 0.14 -1.98 -2.15; Ga 59: -1.17 1.90 -2.24; O 154: -2.37 0.55 -2.12; O 108: -1.58 -2.88 0.46; O 111: -0.64 3.12 -0.95; Ga 36: -2.00 -1.90 1.96; O 162: 1.34 -3.09 0.80; Ga 64: 1.49 2.00 2.55; O 97: -3.36 -0.94 1.14; In 7: 0.93 -0.73 -3.62; Ga 49: 2.69 -2.70 -0.52; O 82: 2.03 0.37 3.25; O 119: -0.17 2.26 3.14; Ga 24: -3.39 0.88 1.71; Ga 28: -0.19 -3.96 0.03; O 142: 3.42 1.12 -1.74", "atoms": [{"line": "O 1s of atom 119", "is": "the most changed O within 4 Å", "neighbours_(and_how_many_O_each_metal_has)": "Ga at 1.78 Å (5 O), Ga at 1.78 Å (4 O)", "from_the_defect_Å": 3.88, "in_the_perfect_film": "Ga at 1.86 Å (4 O), Ga at 1.89 Å (4 O), Ga at 1.95 Å (5 O)", "moved_from_there_Å": 0.7, "initial-state_shift_in_r²SCAN_eV": -0.9, "of_which_the_change_from_the_perfect_film_eV": -1.08, "shift_with_the_hole_eV": {"r²SCAN": -0.79, "LAK": -0.76, "HSE06": -0.82}}, {"line": "Ga 2p of atom 15", "is": "a metal with a share of the trapped electrons", "neighbours": "O at 1.86, 1.95 and 1.97 Å; nearest metal In at 2.62 Å", "from_the_defect_Å": 1.04, "in_the_perfect_film": "O at 1.86, 1.87, 1.95, 1.96 and 1.98 Å; nearest metal Ga at 2.75 Å", "moved_from_there_Å": 1.23, "s_electrons_gained_in_r²SCAN": 0.16, "initial-state_shift_in_r²SCAN_eV": 0.3, "of_which_the_change_from_the_perfect_film_eV": 0.14, "shift_with_the_hole_eV": {"r²SCAN": -0.23, "LAK": -0.25, "HSE06": -0.27}}, {"line": "In 3d of atom 0", "is": "a metal with a share of the trapped electrons", "neighbours": "O at 2.11, 2.15, 2.17 and 2.32 Å; nearest metal Ga at 2.62 Å", "from_the_defect_Å": 2.23, "in_the_perfect_film": "O at 2.11, 2.12, 2.16, 2.19 and 2.20 Å; nearest metal Ga at 3.18 Å", "moved_from_there_Å": 0.08, "s_electrons_gained_in_r²SCAN": 0.12, "initial-state_shift_in_r²SCAN_eV": -0.16, "of_which_the_change_from_the_perfect_film_eV": -0.07, "shift_with_the_hole_eV": {"r²SCAN": -0.59, "LAK": -0.6, "HSE06": -0.65}}], "other_atoms_within_4_Å": {"columns": "the atom (and its neighbours), its distance from the defect in Å, its initial-state shift in r²SCAN, and the change in that from the perfect film, in eV", "rows": ["O 110 (Ga3) 1.93 0.75 0.70", "Ga 44 (4 O, was 5 O) 2.16 0.71 0.45", "O 138 (InGa3, was InGa2) 2.38 0.53 0.64", "O 169 (InGa2) 2.56 0.46 0.31", "O 151 (InGa2) 2.58 0.46 0.30", "In 1 (6 O) 2.77 0.39 0.13", "O 88 (Ga3) 2.81 0.15 -0.10", "O 103 (In2Ga) 2.92 -0.61 0.03", "Ga 59 (4 O) 3.16 0.09 0.02", "O 154 (InGa2) 3.23 -0.38 -0.28", "O 108 (InGa2) 3.32 0.05 -0.22", "O 111 (Ga3) 3.32 0.10 -0.34", "Ga 36 (4 O) 3.39 0.31 0.05", "O 162 (InGa3) 3.46 0.79 -0.02", "Ga 64 (4 O) 3.57 -0.11 -0.17", "O 97 (Ga3) 3.67 -0.04 -0.31", "In 7 (5 O) 3.81 -0.45 0.14", "Ga 49 (4 O) 3.84 0.48 0.13", "O 82 (In2Ga) 3.85 -0.16 -0.08", "Ga 24 (4 O) 3.90 -0.23 -0.12", "Ga 28 (4 O) 3.97 0.38 -0.10", "O 142 (Ga3) 4.00 0.56 0.44"]}, "initial-state_shifts_in_r²SCAN_of_the_cell's_107_O": {"mean_change_from_the_perfect_film_of_the_14_within_4_Å_eV": 0.0, "greatest_eV": {"here": 1.06, "at_the_same_sites_in_the_perfect_film": 1.1}, "number_over_+0.8_eV": {"here": 4, "at_the_same_sites_in_the_perfect_film": 4}}, "mean_seconds_for_one_hole_on_16_vCPUs,_with_the_last_two_starting_from_r²SCAN's_orbitals": {"the start in PBEsol": 271, "r²SCAN": 389, "LAK": 441, "HSE06": 2830}, "run_times": ["r²SCAN ground state, with core levels and field gradients, in VASP, 2 runs (179 to 180 atoms): 568 to 694 s each on 16 vCPUs (AMD EPYC, Intel Xeon).", "single points with a core hole in r²SCAN, then LAK, then HSE06, in VASP, 3 runs (179 atoms): 3,472 to 4,186 s each on 16 vCPUs (AMD EPYC, Intel Xeon).", "LAK ground state, with core levels and field gradients, in VASP (179 atoms): 1,175 s on 16 vCPUs (AMD EPYC).", "HSE06 ground state, with core levels and field gradients, in VASP (179 atoms): 3,756 s on 16 vCPUs (AMD EPYC)."]}